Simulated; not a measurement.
{"formula": "Ga4Bi3As", "space_group": "R3m", "property": "relaxed structure and formation energy", "method": {"name": "r²SCAN+rVV10", "program": "our DFT code", "known_error": "On compounds with a large volume per atom in our tests, it missed measured formation enthalpies by 0.06 eV per atom and volumes by 1.7% on average. Its competing phases and elements may have used one too. Put on one zero, their energies agreed within 0.13 meV per atom in nine of ten, but about one magnetic run in fifty ended in another state."}, "notes": ["A learned potential took the relaxation's first steps, and DFT finished it. No distortion of lower symmetry was looked for, except any that an order of spins or orbitals brings, so the crystal may be unstable against one.", "The values with spin–orbit coupling rest on a further run, with no atom moved. All the others leave it out. In our tests on six compounds, our DFT code and VASP differed by 0.01 eV per atom on average in the coupling's effect on the formation energy.", "The hull is built from a list of measured and predicted phases of these elements, in the same method. Most of those were relaxed by a learned potential and then loosely by DFT, which in a few left the potential's cell as it was.", "Without spin–orbit coupling, which lowers free atoms of Tl, Pb, Bi and Po, the cohesive energy is too high.", "A label such as Ga1 counts that element's sites, in the structure's order.", "Our list of phases has no other structure of this formula, so none was compared.", "The relaxed crystal is itself among the listed phases, one from the Materials Project."], "caution": "Some of these results are doubtful; see the notes after them.", "structure": {"cell": {"a": 4.352, "c": 42.706}, "sites": [["Ga", "3a", 0, 0, 0], ["Ga", "3a", 0, 0, 0.2465], ["Ga", "3a", 0, 0, 0.4932], ["Ga", "3a", 0, 0, 0.7399], ["Bi", "3a", 0, 0, 0.1827], ["Bi", "3a", 0, 0, 0.4296], ["Bi", "3a", 0, 0, 0.9358], ["As", "3a", 0, 0, 0.6825]], "relaxed_in": "r²SCAN+rVV10", "before_relaxation": {"source": "a calculated one from the Alexandria database", "space_group": "R3m", "cell": {"a": 4.454, "c": 43.494}, "sites": [["Ga", "3a", 0, 0, 0], ["Ga", "3a", 0, 0, 0.2465], ["Ga", "3a", 0, 0, 0.4927], ["Ga", "3a", 0, 0, 0.7394], ["Bi", "3a", 0, 0, 0.1824], ["Bi", "3a", 0, 0, 0.429], ["Bi", "3a", 0, 0, 0.9354], ["As", "3a", 0, 0, 0.6818]]}}, "values": {"formation_energy_eV_per_atom": -0.054, "energy_above_hull_meV_per_atom": 57, "cohesive_energy_eV_per_atom": 2.91, "band_gap_eV": 0.0, "states_at_fermi_level_per_eV_per_atom": 0.07, "unenhanced_sommerfeld_coefficient_mJ_per_K2_per_mol_of_atoms": 0.16, "density_g_per_cm3": 6.97, "volume_Å3_per_atom": 29.19, "magnetic_order": "none", "formation_energy_with_spin_orbit_eV_per_atom": -0.036, "band_gap_with_spin_orbit_eV": 0.0, "states_at_fermi_level_with_spin_orbit_per_eV_per_atom": 0.05, "dimensions_of_bonding": 3, "is_polar": true, "nearest_neighbours_Å": {"Ga–As": 2.45, "Ga–Bi": 2.69}, "neighbours": {"Ga1": "3 As at 2.60 Å and 1 Bi at 2.74 Å [GaAs₃Bi tetrahedron, angles 105 to 114°]", "Ga2 and Ga3": "4 Bi at 2.69 to 2.72 Å [tetrahedron]", "Ga4": "1 As at 2.45 Å and 3 Bi at 2.70 Å [GaAsBi₃ tetrahedron]", "Bi1, Bi2 and Bi3": "4 Ga at 2.69 to 2.74 Å [tetrahedron]", "As": "4 Ga (1 at 2.45 and 3 at 2.60 Å) [AsGa₄ tetrahedron, angles 105 to 114°]"}, "lowest_mixture_of_other_formulas": [{"formula": "Bi", "share_of_atoms": 0.375}, {"formula": "Ga", "share_of_atoms": 0.375}, {"formula": "GaAs", "space_group": "F-43m", "share_of_atoms": 0.25, "formation_energy_eV_per_atom": -0.441, "structure_is_from": "the Materials Project"}], "energy_above_that_mixture_meV_per_atom": 57}, "notes_on_the_results": {"notes": ["The states at the Fermi level are averaged over about 0.1 eV. Its bands overlap so little that this average may be what gives it most of them, so they and the Sommerfeld coefficient are only rough.", "Through its 3 As, Ga1 shares corners with 9 Ga (Ga–As–Ga 105 to 114°). Through its 1 As, Ga4 shares corners with 3 Ga (Ga–As–Ga 105°). That count leaves out Bi.", "The formation energy is relative to α-Ga, rhombohedral Bi and grey As.", "No moments survive from a start with parallel spins.", "It has no gap, as the valence and conduction bands overlap, by at least 0.18 eV.", "With spin–orbit coupling it has no gap, as the valence and conduction bands overlap by at least 0.22 eV. Without it there is none, as they overlap by at least 0.18 eV. The two overlaps come from different k-points, so a change in them needn't all be the coupling's.", "Its bands, in r²SCAN+rVV10, touch or overlap only slightly, and that functional can close a real gap."]}, "run_times": {"relaxation_and_ground_state": ["The learned potential PET-MAD, first guess at the structure, which DFT may not use (8 atoms): 14 s on 4 vCPUs (AMD EPYC).", "Our DFT code, r²SCAN+rVV10 single point, 4 runs (8 atoms): from 8 s (128 k-points, light settings) to 22 s (432 k-points) on 4 vCPUs (AMD EPYC), summing to 55 s.", "Our DFT code, r²SCAN+rVV10 relaxation (8 atoms, 100 k-points, 5 steps): 16 s on 4 vCPUs (AMD EPYC).", "Our DFT code, r²SCAN+rVV10 relaxation (8 atoms, 196 k-points, 4 steps): 6 s on 16 vCPUs (AMD EPYC).", "Our DFT code, r²SCAN+rVV10 single point with band energies, 2 runs (8 atoms, 256 k-points): 15 s (bands at 111 k-points) and 25 s (bands at 340 k-points) on 16 vCPUs (AMD EPYC).", "Our DFT code, r²SCAN+rVV10 single point with band energies, 2 runs (8 atoms, 256 k-points): 20 s (bands at 29 k-points) and 27 s (bands at 39 k-points) on 4 vCPUs (AMD EPYC).", "Our DFT code, r²SCAN+rVV10 single point with density of states (8 atoms, 100 k-points, 800-point k-mesh for the density of states): 9 s on 16 vCPUs (AMD EPYC).", "Our DFT code, r²SCAN+rVV10+SOC single point with density of states (8 atoms, 100 k-points, 800-point k-mesh for the density of states): 30 s on 16 vCPUs (AMD EPYC).", "Our DFT code, r²SCAN+rVV10+SOC single point with band energies (8 atoms, 100 k-points, bands at 11 k-points): 15 s on 16 vCPUs (AMD EPYC).", "Together these used 35 vCPU-minutes."]}}